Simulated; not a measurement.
{"formula": "ZnNiTe3O8", "space_group": "C2", "property": "band gap and magnetic moments under pressure", "method": {"name": "r²SCAN+U (U = 2.4 eV on Ni), from cells of slightly less and more volume with the shape and atoms relaxed, at 0 K", "program": "dft", "known_error": "In our tests of r²SCAN on nine mostly stiff crystals without moments, the gap's dE/d ln V was on average 1.0 eV from the measured one and its dE/dP 7 meV per GPa, though a soft crystal's error per GPa can be many times that, and those tests say nothing of a magnet's slopes."}, "notes": ["The slopes leave out spin–orbit coupling, which can change them.", "The remaining notes are on the crystal's structure and ground state.", "In our tests on oxides of divalent Mn or Ni, the gap in r²SCAN with a U was mostly too narrow, by up to 1.8 eV.", "r²SCAN+U can choose the wrong magnetic order, or give one to a crystal that really has none."], "caution": "Some of these results are doubtful; see the notes after them.", "values": {"gap_slope_with_pressure_meV_per_GPa": null, "gap_slope_with_log_volume_eV": null, "least_direct_gap_slope_with_log_volume_eV": 0.98, "log_moment_slope_with_log_volume": 0.0, "hydrostatic_bulk_modulus_GPa": 55.6}, "structure": {"cell": {"a": 12.536, "b": 5.213, "c": 11.646, "beta": 98.86}, "sites": [["Zn", "4c", 0.2302, 0, 0.0969], ["Ni", "4c", 0.2341, 0.6104, 0.6046], ["Te", "2a", 0, 0.6465, 0], ["Te", "2b", 0, 0.9682, 0.5], ["Te", "4c", 0.1351, 0.9908, 0.8012], ["Te", "4c", 0.137, 0.61, 0.3101], ["O", "4c", 0.0808, 0.8732, 0.1047], ["O", "4c", 0.0812, 0.7394, 0.6033], ["O", "4c", 0.1138, 0.6736, 0.8863], ["O", "4c", 0.1135, 0.9371, 0.3851], ["O", "4c", 0.1982, 0.4407, 0.4475], ["O", "4c", 0.2011, 0.1597, 0.9375], ["O", "4c", 0.2318, 0.2796, 0.714], ["O", "4c", 0.2372, 0.3028, 0.226]], "relaxed_in": "r²SCAN+U (U = 2.4 eV on Ni)", "starting_structure": "a calculated one from the Materials Project"}, "ground_state": {"method": "r²SCAN+U", "program": "dft", "energy_above_hull_meV_per_atom": 1, "band_gap_eV": 3.61, "band_gap_with_spin_orbit_eV": 3.59, "magnetic_order": "antiferromagnetic"}, "notes_on_the_results": {"notes": ["With 2% less and more volume (steps of 0.02 in ln V), and the shape and atoms relaxed, in the same magnetic order, the pressure changes by +1.17 and −1.05 GPa, which is a bulk modulus of 55.6 GPa. Each 1% of volume changes a by 0.33%, b by 0.32% and c by 0.35%, and the angles too.", "The r²SCAN+U gap changes by −76 meV when squeezed and by +16 meV when stretched. Those make no single slope, as the bottom of the conduction bands moves to another k-point when squeezed. The squeezed side alone gives a dE/d ln V of 3.79 eV and the stretched side 0.81, and neither counts as a result.", "The least direct gap changes by −23 meV when squeezed and by +16 meV when stretched, so its dE/d ln V is 0.98 eV and its dE/dP is −17.7 meV per GPa.", "The integral of the spin density's size, which is 0.15 μB per atom, changes by 0.00% when squeezed and by 0.00% when stretched, so d ln m/d ln V is 0.00.", "A slope of under 1 eV in the volume is within the method's error, so even its sign is unsure."]}, "run_times": {"this_property": ["r²SCAN+U relaxation in a fixed cell, 7 runs (52 atoms, 60 k-points, spin-polarised): from 2.7 min (3 steps) to 5.2 min (8 steps) on 16 vCPUs, summing to 27 min.", "r²SCAN+U single point with band energies, 3 runs (52 atoms, 60 k-points, spin-polarised): from 2.4 min to 3.5 min (both of those: bands at 23 k-points) on 16 vCPUs, summing to 9.0 min.", "Together these used 9.6 vCPU-hours."]}}